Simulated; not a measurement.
{"formula": "BaFeCr2O8", "space_group": "C2/m", "property": "magnetocrystalline anisotropy and orbital moments", "method": {"name": "r²SCAN with spin–orbit coupling, by second variation with a local stand-in for r²SCAN's exchange–correlation kernel in the spins' response", "program": "dft", "known_error": "On insulators with first-row d³ or high-spin d⁵ ions in our tests, it missed the measured anisotropy by up to 0.35 meV per magnetic atom."}, "notes": ["These values belong to the calculated collinear order, which may well not be the real one, and another order would have others.", "The finest k-mesh has 1,920 points, with 107 empty bands and a smearing of 0.1 eV.", "An element's sites are numbered as they come in the structure.", "The remaining notes are on the crystal's structure and ground state.", "In our tests on oxides, the gap in r²SCAN with a U missed measured ones by 0.5 eV on average, and was about as often too wide as too narrow.", "r²SCAN+U can choose the wrong magnetic order, or give one to a crystal that really has none."], "caution": "Some of these results are doubtful; see the notes after them.", "values": {"anisotropy_constant_MJ_per_m3": null}, "structure": {"cell": {"a": 8.575, "b": 5.506, "c": 7.751, "beta": 95.17}, "sites": [["Ba", "2a", 0, 0, 0], ["Fe", "2c", 0, 0, 0.5], ["Cr", "4i", 0.3758, 0, 0.7149], ["O", "4i", 0.2342, 0, 0.5627], ["O", "4i", 0.3127, 0, 0.9083], ["O", "8j", 0.0163, 0.2515, 0.3033]], "relaxed_in": "r²SCAN+U (U = 2.5 eV on Fe and 1 eV on Cr)", "starting_structure": "a calculated one, made by putting other elements into a structure from the Materials Project or the Crystallography Open Database and relaxing it with the learned potential PET-OMat"}, "ground_state": {"method": "r²SCAN+U", "program": "dft", "energy_above_hull_meV_per_atom": 56, "magnetic_order": "ferromagnetic", "kind_of_order_is_decided_in_this_method": false}, "notes_on_the_results": {"notes": ["None of the figures below is given as a value, since r²SCAN loses the gap that the crystal has in its ground state.", "Spin–orbit coupling is added to the collinear state by second variation. In r²SCAN the spin moments within atomic spheres are Fe 3.62, Cr −0.13, O1 0.08, O3 0.04 μB. This calculation leaves out the U, so its moments and gap differ from the ground state's. The net spin moment gives μ₀M = 0.26 T.", "The easiest direction comes out as [−0.14 0 1]. Spins along [1 0 0.27] cost 0.60 meV per magnetic atom more, and along b, the hardest, 0.74. The barrier between the first two is K = 0.52 MJ/m³.", "Orbital moments within atomic spheres, in second variation, with the spins along [−0.14 0 1] and then along [1 0 0.27], and positive where parallel to the atom's spin: Fe 0.054 and 0.038; Cr −0.006 and −0.005 μB.", "The remaining notes are on the crystal's structure and ground state.", "The magnetic order is undecided, since the lowest states are too close to rank with confidence.", "The gap depends on the order: in r²SCAN+U and on the same k-points, another state, with opposed spins and no net moment, has a gap that is 0.05 eV wider."]}, "run_times": {"this_property": ["r²SCAN single point with force-theorem magnetic anisotropy, 3 runs (12 atoms, spin-polarised): from 35 s (108 k-points) to 2.7 min (240 k-points, 1,920-point k-mesh for the non-self-consistent bands) on 16 vCPUs (AMD EPYC), summing to 4.1 min.", "pymatgen, Ewald sums of magnetic dipoles: 1 s on 4 vCPUs (Intel Xeon).", "Together these used 66 vCPU-minutes."]}}